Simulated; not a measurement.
{"formula": "AgZr2TeO8", "space_group": "C2/m", "property": "altermagnetism and spin splitting", "method": {"name": "r²SCAN", "program": "dft", "known_error": "Its classing of a given order agreed with a second analysis for all 137 antiferromagnets in our tests, so it is as sure as the calculated order and structure."}, "notes": ["These values belong to the calculated collinear order, which may well not be the real one, and another order would have others.", "In the calculated order, spins are opposed in half of the Ag–Ag pairs at 4.75 Å and in all at 6.66 Å. The real crystal's pattern can be another.", "The values leave out spin–orbit coupling.", "The remaining notes are on the crystal's structure and ground state.", "r²SCAN can choose the wrong magnetic order, or give one to a crystal that really has none."], "caution": "The crystal's structure or ground state is in some doubt; see the notes after the results.", "structure": {"cell": {"a": 6.75, "b": 6.682, "c": 6.663, "beta": 91.51}, "sites": [["Ag", "2a", 0, 0, 0], ["Zr", "4i", 0.4961, 0, 0.2448], ["Te", "2c", 0, 0, 0.5], ["O", "4g", 0, 0.3131, 0], ["O", "4h", 0, 0.2904, 0.5], ["O", "4i", 0.1881, 0, 0.2861], ["O", "4i", 0.2029, 0, 0.7029]], "relaxed_in": "r²SCAN", "starting_structure": "a calculated one from the Alexandria database"}, "values": {"is_altermagnet": false, "largest_spin_moment_within_a_sphere_μB": 0.44}, "ground_state": {"method": "r²SCAN", "program": "dft", "energy_above_hull_meV_per_atom": 38, "magnetic_order": "antiferromagnetic"}, "notes_on_the_results": {"notes": ["It isn't an altermagnet, since a translation takes one spin's atoms to the other's, which makes the two spins' bands the same at every k-point. None of the orders that were searched is one.", "The remaining notes are on the crystal's structure and ground state.", "Without a U, the gap in r²SCAN of a compound with moments on an open d shell can be several times too narrow."]}}